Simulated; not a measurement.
{"material": "amorphous SiO₂/largely crystalline HfO₂ with an oxide layer of 50% Sn and 50% Te", "family": "dipole layers between amorphous silica and largely crystalline hafnia", "design": {"dopant": "Sn", "codopant": "Te", "share": 50}, "added_cations_1e14_per_cm2": {"Sn": 3.63, "Te": 3.63}, "method": "Learned potentials made this structure. NEP89 quenched the two films, and PET-MAD relaxed them, and then, with every mass set to 25 u, melted the middle of the stack at 5000 K, held it at 3200 K for 4.5 ps, cooled it to 1400 K in 9 ps and then to 100 K, and relaxed it. r²SCAN at 500 eV (PAW, Γ point, dipole correction) then relaxed it for up to 12 steps, towards 0.12 eV/Å. Atoms tagged 0 stayed where the potentials put them, and those tagged 2 moved as one body. The undoped stacks' and crystalline oxides' values were calculated beforehand in the DFT code, with the same PAW files. A threshold shift is the vacuum step of a blank, which is the same stack with a layer of HfO₂, less this stack's.", "check_against_measurements": "This method missed its check: for six elements, differences between mean shifts were 0.32 V off, where 0.25 was allowed and predicting no change gives 0.44. That supports a large change's direction, and not its size. The other quantities are unchecked. No measured shift was compared for Sn. No measured shift was compared for Te.", "limits": "There is no silicon channel, gate metal or fixed charge, and the layer was put at the interface by hand. The potentials have no explicit long-range electrostatics. PET-MAD's energies favour large dipoles more than r²SCAN's do, so it probably exaggerates differences between layers. The slab's free faces can set its gap. The melt's height is fixed by an assumed volume for each oxide, which the added thickness mostly repeats.", "note": "This is one small glass. Its step scatters from glass to glass by 0.6 to 1.2 V, depending on the layer, so only the mean of many is a prediction. A state's shares are as the DFT code divides it among the atoms, and another division would give other shares.", "zero_of_the_shifts": "The blank only adds HfO₂ to HfO₂, which should shift nothing, yet its vacuum step lies 0.26 ± 0.05 V from that of the stack with no layer, for an unknown cause. So the zero of these shifts is unsure by about that much, and those from the blank were mostly more negative than the measured ones.", "threshold_shift_of_all_cells_V": {"mean": -0.39, "standard_error": 0.078, "cells": 126, "mean_from_the_stack_with_no_layer": -0.134}, "r2SCAN": {"vacuum_step_hafnia_less_silica_eV": -2.154, "slab_gap_eV": 2.754, "highest_filled_state_shares": {"O": 0.96, "Si": 0.04, "Hf": 0.0, "Sn": 0.0, "Te": 0.0}, "lowest_empty_state_shares": {"O": 0.47, "Si": 0.01, "Hf": 0.03, "Sn": 0.1, "Te": 0.4}, "threshold_shift_V": 0.74, "largest_force_left_eV_per_angstrom": 0.085, "dopants": {"Sn": {"effective_coordination_number": 4.45, "oxygen_bond_angstrom": 1.998, "share_of_its_oxygens_on_Si": 0.59, "share_of_its_oxygens_on_Hf": 0.18}, "Te": {"effective_coordination_number": 3.12, "oxygen_bond_angstrom": 1.939, "share_of_its_oxygens_on_Si": 0.33, "share_of_its_oxygens_on_Hf": 0.42}}, "Si_O_Si_bridges": 41, "oxygens_on_one_Si": 15, "O_O_bonds": 0}, "structure_from_the_learned_potentials": {"cell_angstrom": [10.5, 10.5, 30.0], "elements": "O O O O O Si Si O Si Si Si O Si Si O O O Si O Si Si O O Si Si Si O O O O O Si O O O O O O O O Si O O O Si O O O O O O O O Si O O O Si Si O Si Si Si O Si O Si O O O O O Hf O O O Hf O Hf O O O O O O O Hf O O O Hf Hf O O O O Hf O O O O O O Hf Hf O Hf O Hf O O Hf O O Hf Hf O O Hf O Hf O Hf O Hf O Hf O O Hf O Hf O O Hf O O O O O O O Hf Hf Sn O Te O O O O O Te O O O O Te Sn O O O O Te O Sn O Sn", "tags": "101011000000111100101101001100010011001110100001010111001011010010110110211222221212112212212221212111111112222111222112211211122212121221211211111111111111111111111111", "positions_angstrom": [[9.62, 10.004, 10.009], [6.463, 9.793, 5.429], [0.607, 8.035, 14.572], [7.145, 3.904, 5.81], [8.955, 2.559, 13.436], [9.236, 0.849, 9.141], [5.062, 9.721, 6.268], [4.737, 3.018, 6.353], [2.286, 0.317, 6.347], [1.471, 7.931, 7.616], [6.609, 5.971, 8.702], [3.157, 4.156, 8.083], [2.32, 5.238, 11.932], [8.377, 5.977, 11.039], [1.548, 8.215, 9.289], [3.246, 3.951, 12.358], [5.326, 6.929, 8.328], [5.747, 4.28, 6.545], [2.776, 6.499, 12.792], [3.699, 2.698, 7.543], [2.372, 9.035, 10.462], [5.615, 0.039, 10.154], [3.79, 0.089, 5.711], [2.778, 2.532, 11.709], [8.681, 3.822, 6.378], [6.807, 9.943, 8.697], [1.488, 9.399, 11.835], [7.392, 5.383, 15.412], [4.597, 8.189, 6.158], [6.177, 4.528, 8.096], [0.676, 4.201, 8.722], [4.256, 0.874, 9.911], [8.748, 3.639, 7.998], [8.982, 10.395, 5.49], [0.766, 4.867, 12.181], [6.921, 5.945, 10.279], [1.889, 9.407, 7.059], [8.011, 6.479, 7.982], [9.751, 2.202, 9.913], [7.648, 0.859, 8.883], [2.15, 4.227, 9.332], [4.516, 2.015, 8.762], [3.997, 1.507, 11.449], [9.978, 0.842, 7.706], [9.97, 1.032, 6.091], [5.452, 10.163, 7.807], [8.366, 7.775, 5.667], [2.219, 2.863, 10.22], [2.732, 6.909, 7.364], [3.685, 8.235, 11.091], [0.962, 0.732, 5.483], [1.535, 1.976, 12.619], [2.969, 10.379, 9.721], [3.961, 7.6, 12.574], [9.45, 2.54, 5.731], [2.49, 1.681, 7.221], [8.197, 9.42, 12.2], [7.912, 9.303, 6.008], [8.642, 8.886, 10.682], [7.221, 8.851, 9.908], [9.066, 6.73, 6.722], [7.427, 2.274, 12.964], [4.341, 6.862, 7.018], [4.889, 5.607, 6.114], [6.012, 4.88, 16.21], [9.337, 5.275, 6.04], [9.72, 3.704, 9.274], [1.775, 0.546, 15.009], [0.046, 7.358, 7.052], [2.494, 5.465, 10.322], [9.189, 4.709, 10.42], [7.828, 9.237, 7.642], [9.623, 9.432, 23.031], [1.336, 4.235, 18.956], [1.244, 7.662, 18.925], [0.236, 0.682, 22.751], [6.954, 7.681, 24.122], [5.803, 2.432, 24.561], [4.364, 2.43, 23.041], [2.995, 9.423, 24.503], [9.397, 9.34, 20.87], [0.551, 5.932, 24.567], [9.291, 4.226, 18.808], [5.804, 5.935, 24.561], [5.009, 4.891, 14.931], [9.369, 2.477, 20.869], [6.955, 4.182, 24.127], [2.994, 5.926, 24.515], [4.132, 9.358, 20.838], [0.236, 4.18, 22.754], [9.62, 2.432, 23.034], [2.635, 7.715, 20.444], [2.958, 0.68, 22.556], [5.483, 4.18, 22.745], [2.994, 2.422, 24.52], [3.959, 0.488, 18.811], [9.622, 5.932, 23.03], [4.061, 2.345, 20.878], [0.551, 2.429, 24.571], [9.41, 5.932, 20.897], [6.842, 2.697, 20.071], [6.255, 3.563, 17.147], [3.66, 8.723, 13.75], [5.209, 2.364, 18.403], [0.181, 5.957, 19.268], [3.897, 7.572, 18.716], [0.022, 9.381, 19.146], [5.485, 7.678, 22.735], [4.366, 5.928, 23.04], [2.961, 7.668, 22.555], [8.242, 2.436, 24.499], [7.96, 7.742, 20.446], [5.505, 6.048, 17.244], [4.09, 6.04, 20.889], [1.703, 7.677, 24.14], [1.701, 4.177, 24.147], [8.211, 4.182, 22.542], [0.151, 2.728, 17.032], [5.31, 5.996, 19.271], [8.211, 0.686, 22.542], [6.952, 0.682, 24.124], [6.415, 7.733, 19.149], [2.775, 0.698, 20.434], [8.242, 9.432, 24.491], [2.779, 4.107, 20.429], [1.568, 2.346, 20.561], [7.878, 0.866, 20.309], [2.958, 4.17, 22.563], [0.552, 9.43, 24.568], [4.368, 9.428, 23.033], [2.67, 9.149, 16.711], [1.703, 0.678, 24.142], [9.246, 7.651, 18.938], [0.239, 7.682, 22.746], [8.12, 4.15, 20.47], [5.803, 9.432, 24.554], [8.243, 5.936, 24.494], [1.565, 9.52, 20.552], [8.213, 7.68, 22.539], [6.906, 9.608, 20.642], [6.893, 5.719, 20.442], [5.481, 0.682, 22.739], [0.152, 2.436, 19.098], [5.459, 9.532, 19.172], [1.827, 9.493, 13.811], [9.385, 0.709, 19.004], [6.49, 10.366, 12.202], [8.127, 5.853, 12.621], [7.341, 1.457, 11.517], [6.506, 0.699, 18.689], [1.623, 5.939, 20.734], [10.406, 6.018, 16.93], [9.603, 4.145, 16.383], [5.383, 9.082, 17.059], [10.305, 9.171, 17.002], [3.875, 2.12, 16.899], [6.828, 0.986, 13.832], [4.055, 7.843, 16.711], [2.613, 0.647, 16.872], [0.258, 4.313, 14.878], [9.202, 7.372, 10.759], [5.428, 6.978, 12.777], [4.322, 4.162, 19.061], [9.816, 7.758, 15.936], [6.509, 3.559, 12.879], [6.42, 5.405, 13.558], [1.381, 0.722, 18.503], [0.202, 3.311, 13.192]]}, "structure_after_r2SCAN": {"cell_angstrom": [10.5, 10.5, 30.0], "elements": "O O O O O Si Si O Si Si Si O Si Si O O O Si O Si Si O O Si Si Si O O O O O Si O O O O O O O O Si O O O Si O O O O O O O O Si O O O Si Si O Si Si Si O Si O Si O O O O O Hf O O O Hf O Hf O O O O O O O Hf O O O Hf Hf O O O O Hf O O O O O O Hf Hf O Hf O Hf O O Hf O O Hf Hf O O Hf O Hf O Hf O Hf O Hf O O Hf O Hf O O Hf O O O O O O O Hf Hf Sn O Te O O O O O Te O O O O Te Sn O O O O Te O Sn O Sn", "tags": "101011000000111100101101001100010011001110100001010111001011010010110110211222221212112212212221212111111112222111222112211211122212121221211211111111111111111111111111", "positions_angstrom": [[9.635, 10.02, 10.001], [6.463, 9.793, 5.429], [0.413, 7.938, 14.227], [7.145, 3.904, 5.81], [8.897, 2.534, 13.366], [9.231, 0.86, 9.136], [5.062, 9.721, 6.268], [4.737, 3.018, 6.353], [2.286, 0.317, 6.347], [1.471, 7.931, 7.616], [6.609, 5.971, 8.702], [3.157, 4.156, 8.083], [2.291, 5.201, 11.886], [8.4, 5.987, 11.006], [1.507, 8.207, 9.267], [3.214, 3.918, 12.318], [5.326, 6.929, 8.328], [5.747, 4.28, 6.545], [2.718, 6.471, 12.749], [3.699, 2.698, 7.543], [2.334, 9.043, 10.406], [5.612, 0.019, 10.134], [3.79, 0.089, 5.711], [2.789, 2.502, 11.642], [8.681, 3.822, 6.378], [6.807, 9.943, 8.697], [1.418, 9.399, 11.736], [7.133, 5.392, 15.212], [4.597, 8.189, 6.158], [6.177, 4.528, 8.096], [0.676, 4.201, 8.722], [4.255, 0.858, 9.884], [8.748, 3.639, 7.998], [8.982, 10.395, 5.49], [0.737, 4.796, 12.049], [6.925, 5.968, 10.278], [1.889, 9.407, 7.059], [8.011, 6.479, 7.982], [9.758, 2.208, 9.917], [7.646, 0.866, 8.851], [2.151, 4.229, 9.314], [4.516, 2.015, 8.762], [4.013, 1.481, 11.418], [9.978, 0.842, 7.706], [9.97, 1.032, 6.091], [5.452, 10.163, 7.807], [8.366, 7.775, 5.667], [2.253, 2.847, 10.155], [2.732, 6.909, 7.364], [3.634, 8.234, 11.038], [0.962, 0.732, 5.483], [1.513, 1.898, 12.455], [2.967, 10.372, 9.675], [3.881, 7.585, 12.506], [9.45, 2.54, 5.731], [2.49, 1.681, 7.221], [8.263, 9.35, 12.228], [7.912, 9.303, 6.008], [8.703, 8.882, 10.689], [7.25, 8.894, 9.951], [9.066, 6.73, 6.722], [7.408, 2.228, 12.768], [4.341, 6.862, 7.018], [4.889, 5.607, 6.114], [5.729, 4.794, 15.888], [9.337, 5.275, 6.04], [9.724, 3.704, 9.264], [1.427, 0.629, 14.704], [0.046, 7.358, 7.052], [2.518, 5.465, 10.291], [9.172, 4.696, 10.407], [7.828, 9.237, 7.642], [9.311, 9.4, 22.509], [0.971, 4.186, 18.46], [0.925, 7.632, 18.412], [-0.076, 0.65, 22.23], [6.643, 7.65, 23.6], [5.492, 2.4, 24.039], [4.052, 2.398, 22.52], [2.683, 9.392, 23.982], [9.053, 9.313, 20.357], [0.239, 5.901, 24.045], [8.949, 4.194, 18.274], [5.492, 5.904, 24.039], [4.884, 4.592, 14.523], [9.052, 2.45, 20.361], [6.644, 4.151, 23.605], [2.682, 5.895, 23.993], [3.804, 9.335, 20.336], [-0.075, 4.149, 22.233], [9.309, 2.401, 22.512], [2.304, 7.688, 19.934], [2.646, 0.649, 22.034], [5.172, 4.148, 22.223], [2.683, 2.391, 23.998], [3.569, 0.354, 18.271], [9.31, 5.901, 22.508], [3.792, 2.252, 20.223], [0.24, 2.398, 24.049], [9.079, 5.886, 20.38], [6.516, 2.639, 19.689], [5.973, 3.601, 16.972], [3.533, 8.709, 13.68], [4.826, 2.348, 18.146], [-0.161, 5.94, 18.744], [3.566, 7.607, 18.212], [-0.317, 9.342, 18.632], [5.173, 7.647, 22.214], [4.055, 5.896, 22.519], [2.649, 7.636, 22.034], [7.931, 2.404, 23.977], [7.627, 7.69, 19.932], [5.051, 6.017, 16.743], [3.765, 6.066, 20.39], [1.392, 7.646, 23.619], [1.39, 4.145, 23.625], [7.9, 4.15, 22.02], [-0.207, 2.587, 16.601], [4.96, 5.988, 18.764], [7.899, 0.654, 22.02], [6.64, 0.651, 23.603], [6.106, 7.692, 18.606], [2.416, 0.625, 19.931], [7.931, 9.401, 23.97], [2.394, 4.105, 19.915], [1.256, 2.312, 20.096], [7.544, 0.791, 19.831], [2.647, 4.138, 22.041], [0.241, 9.398, 24.046], [4.056, 9.397, 22.511], [2.326, 9.178, 16.138], [1.392, 0.646, 23.621], [8.915, 7.611, 18.439], [-0.072, 7.651, 22.225], [7.786, 4.117, 19.949], [5.492, 9.4, 24.033], [7.932, 5.904, 23.972], [1.212, 9.467, 20.079], [7.902, 7.648, 22.018], [6.565, 9.531, 20.146], [6.556, 5.679, 19.915], [5.17, 0.65, 22.218], [-0.184, 2.373, 18.641], [5.122, 9.463, 18.66], [1.661, 9.458, 13.709], [9.026, 0.658, 18.508], [6.523, 10.264, 12.124], [8.115, 5.902, 12.589], [7.466, 1.285, 11.413], [6.12, 0.674, 18.274], [1.289, 5.91, 20.215], [10.056, 5.99, 16.49], [9.342, 4.056, 15.938], [5.009, 9.055, 16.524], [9.949, 9.092, 16.517], [3.511, 2.217, 16.597], [6.683, 1.038, 13.673], [3.683, 7.826, 16.189], [2.327, 0.683, 16.5], [0.217, 4.279, 14.652], [9.245, 7.36, 10.706], [5.354, 6.987, 12.73], [3.923, 4.208, 18.612], [9.507, 7.672, 15.447], [6.578, 3.549, 12.475], [6.332, 5.329, 13.299], [1.033, 0.662, 18.085], [0.178, 3.202, 13.014]]}, "run_times": ["melt and quench of 2 cells with the learned potential PET-MAD, 64 runs (168 atoms): 2,907 to 5,144 s each on 4 vCPUs (AMD EPYC).", "r²SCAN relaxation, 128 runs (168 atoms): 144 to 926 s each on 16 vCPUs (AMD EPYC, Intel Xeon).", "HSE06 single point, 4 runs (168 atoms): 432 to 620 s each on 16 vCPUs (AMD EPYC)."]}